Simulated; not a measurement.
{"formula": "Cs2KCd2Cl7", "space_group": "I4/mmm", "property": "band gap", "method": {"name": "HSE06, without phonons or spin–orbit coupling, but for the values that name the coupling", "program": "dft", "known_error": "In our tests on 31 oxides and halides of Zn, Cd, Ga, In, Ge, Sn or Sb, HSE06's gap was nearly always narrower than the measured one, by 0.55 eV on average."}, "notes": ["Coordinates of k are in the reciprocal axes of the conventional cell."], "values": {"band_gap_eV": 3.88, "gap_type": "indirect", "valence_top_at": "zone-boundary point k = (0.5, 0, 0.5)", "conduction_bottom_at": "Γ", "least_direct_gap_eV": 4.5, "least_direct_gap_at": "Γ", "band_gap_with_spin_orbit_eV": 3.88}, "structure": {"cell": {"a": 5.198, "c": 26.935}, "sites": [["Cs", "4e", 0, 0, 0.1799], ["K", "2a", 0, 0, 0], ["Cd", "4e", 0, 0, 0.4032], ["Cl", "2b", 0, 0, 0.5], ["Cl", "4e", 0, 0, 0.3077], ["Cl", "8g", 0, 0.5, 0.0901]], "relaxed_in": "r²SCAN+rVV10", "starting_structure": "a calculated one from the Alexandria database"}, "ground_state": {"method": "r²SCAN+rVV10", "program": "dft", "energy_above_hull_meV_per_atom": 28, "band_gap_eV": 3.18, "magnetic_order": "none"}, "notes_on_the_results": {"notes": ["Spin–orbit coupling doesn't change the gap in r²SCAN on this structure, and so is taken not to change HSE06's."]}, "run_times": {"this_property": ["HSE06 single point with band energies (12 atoms, 25 k-points, bands at 4 k-points): 10 s on 16 vCPUs (AMD EPYC).", "r²SCAN single point, 2 runs (12 atoms): 13 s (25 k-points) and 24 s (100 k-points) on 4 vCPUs (Intel Xeon).", "r²SCAN single point with band energies, 2 runs (12 atoms, 25 k-points): 11 s (bands at 23 k-points) and 24 s (bands at 32 k-points) on 4 vCPUs (Intel Xeon).", "r²SCAN+SOC single point with band energies (12 atoms, 25 k-points, with a search for the band edges over many further k-points): 24 s on 16 vCPUs (AMD EPYC).", "Together these used 14 vCPU-minutes.", "Of these, the runs added for a study of the band edges with spin–orbit coupling (methods run: r²SCAN, r²SCAN+SOC) used 11 vCPU-minutes.", "A calculation may also rest on runs that weren't added for it."]}}